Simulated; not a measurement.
{"title": "Selective deposition: the packing of a layer of hexyne [3-hexyne] on bare W(110)", "series": [{"series": "Selective deposition: a layer of hexyne [3-hexyne] on each surface", "what_changes": "the surface"}, {"series": "Selective deposition: a layer of each inhibitor on bare W(110)", "what_changes": "the inhibitor"}], "layer": "a layer of C₆H₉ from hexyne, held by C–W bonds", "equation": "hexyne → C₆H₉* + ½ H₂", "notation": "A star marks what is bound to the surface.", "method": {"slab": "The slab was cut from the bulk crystal, with 4 atomic layers. The lowest 2 are held at the bulk's places. Its pattern was then repeated in a wider cell. For this record DFT relaxed all but the 42 held atoms of the slab's 84 (W₈₄), in a periodic cell of 12.94 by 12.94 Å at 118° (1.48 nm²) that is 25 Å high.", "dft": "Plane-wave PAW DFT, with a cutoff of 510 eV (around which the plane waves fade out), a 2×2 mesh of k-points shifted from Γ by 0.5 and 0.5 of a step, Gaussian smearing of 0.2 eV and a dipole correction. Each gas is one molecule in a box, at the same cutoff. Structures were converged on r²SCAN+rVV10's own forces, nearly always to 0.04 eV/Å, and to 0.1 unless a doubt says otherwise, by our optimiser, in which a learned potential only chooses the next point. Each energy is then a single point with a search for lower electronic states, magnetic ones included. The values in optB88-vdW, rev-vdW-DF2 and RPBE are such single points on r²SCAN+rVV10's structures, and not those methods' own minima or saddles. RPBE has no dispersion term, so can put a state that dispersion binds, as it does a large adsorbed molecule, far too high.", "form": "Its form is the product of a first reaction on the clean face: scission of one of its C–H bonds. Our rule on r²SCAN+rVV10's rates picked it as the likeliest to last, of the forms that were calculated. The hydrogen that it leaves on the face is taken to go as H₂, with no barrier calculated. The fragment may well go on to lose more, which this layer leaves out.", "search": "Molecules were added one at a time, from 597 starts in all, which the potential PET-MAD (PET-MAD-S 1.6, learned from r²SCAN without spin), with D3(BJ) added, relaxed and ranked. The molecules could change their sites, and evenly spaced starts were tried too. The best were also annealed from 450 K with a second learned potential. At each listed coverage DFT took a few steps from the best few of each search, and relaxed the lowest. A lower packing may exist."}, "known_errors": ["This method's transition states missed our check against measurements: r²SCAN+rVV10 put 18 of 19, mostly of small molecules on silicon and metals, lower against the gas than experiments do, and was off by 0.38 eV on average (76% of their mean size, or 3.7 decades in a rate at 250 °C), and rev-vdW-DF2 by 0.30 eV (59%). A second check judged r²SCAN+rVV10's mean errors by pass marks that we fixed beforehand. Its measurements are mostly of small molecules, and its desorptions mostly of weakly bound ones, near 200 K. The 55 free-energy barriers to desorption from metals were 22% off, mostly too high, which passes, but is no better than guessing one value for all (rev-vdW-DF2 was 30% off, mostly too low, and misses). Without Au and Ag r²SCAN+rVV10's error is 32%, which would miss. The 31 on bare oxides and graphite were 18% off, which passes (rev-vdW-DF2 was 29% off, and misses). The 20 prefactors of desorption were 1.5 decades off, mostly too high, which only just passes, but is no better than guessing one value for all. The 16 free-energy barriers to a first reaction on metals were 26% off, mostly too low, which misses (rev-vdW-DF2 was 26% off, mostly too low, and misses). The 14 free-energy barriers to a layer's decomposition on metals were 51% off, mostly too high, which misses, and is no better than guessing one value for all (rev-vdW-DF2 was 50% off, and misses). The worst was four times too high, in a perfect layer that left its fragments no free site, and 3 more layers gave no value. The 10 chances that a precursor reacts at a collision were 4.2 decades off, too high in 8, which misses, and is no better than guessing one value for all (rev-vdW-DF2 was 4.0 decades off, too high in 8, and misses). About half of those references are our estimates from the dose that saturates a face, whereas the calculation is for its best site. The 12 chances that H₂ or CH₄ reacts at a collision with a metal were 1.6 decades off, too high in 12, which passes (rev-vdW-DF2 was 1.0 decades off, too high in 10, and passes). The 43 full layers' densities were 27% off, which misses. On metals the outcome was right for 42 of 43 molecules that react on heating, and 18 of 27 that leave whole, which misses. Another 5 of its slowest cases hadn't ended. No rate was checked for a precursor of Mo, Ru or Hf, on a native oxide, or for any precursor on a layer.", "Of 30 random early layers that were searched again, twice as hard and from another seed, 28 (nine on conductors) were compared in r²SCAN+rVV10, as the other two had since been given another form. The full layer's count changed in 10 (36%), by one molecule in seven and by two in three, so its density is rough. At the same coverage the mean energy of adding moved by 0.05 eV on average (4% of its mean size), either way. The first molecule's moved by over 0.1 eV in five, and by 0.69 eV (32%) at most.", "Every molecule takes one form, that of the first on the clean face, and counts only if it lies about as close to the face as that. Later reactions, such as further bonds to the face or cross-links, are left out, as are the barriers to adding each molecule. The cell holds a whole number of molecules, so the density comes in steps of 0.67 per nm². A real layer has disorder and gaps that so small a cell can't show.", "Energies are electronic ones, extrapolated to no smearing, with no zero-point, thermal or entropy terms and no spin–orbit coupling. They hold for this slab and coverage, and the slab's size wasn't varied for this case.", "These are calculated steps on ideal slabs, and no forecast of whether or where a film grows, even where the methods agree. A rule that we built on such steps called 22 of 50 published cases of selective deposition rightly (44%), where always saying “no selectivity” gets 25."], "coverages": {"about": "An energy of adding is the equation's, for each molecule that was added since the row before, and is negative where that is favourable. Heights are those of each molecule's top atom above the clean face's four highest heavy atoms. The hidden share and the widest opening (a circle's diameter) are of the molecules' van der Waals spheres, seen from straight above. The spacing is the mean distance to the nearest molecule's foot. Charges are Bader's, for each molecule's largest fragment. All but the energies are r²SCAN+rVV10's.", "in_order": [{"molecules": 0, "per_nm2": 0.0, "dipole_e_Å": 0.07, "work_function_eV": 4.96}, {"molecules": 1, "per_nm2": 0.7, "bonds_to_the_face": {"C–W": {"for_each_molecule": 7.0, "mean_Å": 2.25}}, "heights_Å": [4.7], "spacing_Å": 12.9, "hidden_share": 0.23, "widest_opening_Å": 8.4, "charge_e": -1.4, "dipole_e_Å": 0.49, "work_function_eV": 4.45}, {"molecules": 2, "per_nm2": 1.3, "bonds_to_the_face": {"C–W": {"for_each_molecule": 7.0, "mean_Å": 2.25}}, "heights_Å": [4.7, 4.7], "spacing_Å": 5.7, "hidden_share": 0.45, "widest_opening_Å": 6.5, "charge_e": -1.42, "dipole_e_Å": 0.75, "work_function_eV": 4.13}, {"molecules": 3, "per_nm2": 2.0, "bonds_to_the_face": {"C–W": {"for_each_molecule": 7.0, "mean_Å": 2.25}}, "heights_Å": [4.6, 4.6, 4.7], "spacing_Å": 5.4, "hidden_share": 0.68, "widest_opening_Å": 5.1, "charge_e": -1.45, "dipole_e_Å": 0.98, "work_function_eV": 3.86}, {"molecules": 4, "per_nm2": 2.7, "bonds_to_the_face": {"C–W": {"for_each_molecule": 7.0, "mean_Å": 2.26}}, "heights_Å": [4.7, 4.7, 4.8, 4.8], "spacing_Å": 5.3, "hidden_share": 0.88, "widest_opening_Å": 2.9, "charge_e": -1.45, "dipole_e_Å": 1.13, "work_function_eV": 3.66}, {"molecules": 5, "per_nm2": 3.4, "is": "the full layer", "bonds_to_the_face": {"C–W": {"for_each_molecule": 7.0, "mean_Å": 2.26}}, "heights_Å": [4.6, 4.6, 4.7, 5.0, 5.0], "spacing_Å": 4.3, "hidden_share": 0.96, "widest_opening_Å": 1.0, "charge_e": -1.44, "dipole_e_Å": 1.24, "work_function_eV": 3.53}, {"molecules": 6, "per_nm2": 4.0, "is": "one more than the full layer", "bonds_to_the_face": {"C–W": {"for_each_molecule": 6.7, "mean_Å": 2.26}}, "heights_Å": [4.5, 4.8, 4.8, 5.0, 5.1, 5.2], "spacing_Å": 3.6, "hidden_share": 1.0, "widest_opening_Å": 0.1, "charge_e": -1.39, "dipole_e_Å": 1.37, "work_function_eV": 3.37}]}, "full_layer": {"criterion": "By our own criterion the layer is full once further molecules would each gain over 2.0 eV less than the first, on average. That is, roughly and within bounds of our own, how much more weakly a molecule could bind and still be taken up and stay at 200 °C.", "molecules": 5, "per_nm2": 3.4, "count_by_each_method_among_the_listed_coverages": {"r²SCAN+rVV10": 5, "rev-vdW-DF2": 5, "optB88-vdW": 5, "RPBE": 4}}, "values": [{"quantity": "the energy of adding the first molecule", "eV": {"r²SCAN+rVV10": -4.07, "rev-vdW-DF2": -3.72, "optB88-vdW": -3.58, "RPBE": -2.27}, "agreement": "The slab's 3 methods with dispersion agree on the sign, and span 0.49 eV, or 12% of r²SCAN+rVV10's value. RPBE, without dispersion, has the same sign as r²SCAN+rVV10."}, {"quantity": "the mean energy of adding a molecule, up to the full layer", "eV": {"r²SCAN+rVV10": -3.79, "rev-vdW-DF2": -3.43, "optB88-vdW": -3.32, "RPBE": -1.57}, "agreement": "The slab's 3 methods with dispersion agree on the sign, and span 0.47 eV, or 12% of r²SCAN+rVV10's value. RPBE, without dispersion, has the same sign as r²SCAN+rVV10."}], "notes": ["On a 3×3 mesh of k-points, r²SCAN+rVV10 moves the first molecule's energy by -0.05 eV (1%).", "On a 3×3 mesh of k-points, r²SCAN+rVV10 moves the full layer's mean energy by +0.01 eV (0%)."], "structure": {"about": "The full layer as r²SCAN+rVV10 relaxed it, in Å, without the hydrogens on carbon. The vacuum lies along +z.", "cell_in_the_plane": [[12.94, 0.0], [-5.99, 11.47]], "molecules": ["C -1.63 11.18 16.05; C -0.91 10.48 14.94; C -1.61 9.55 14.10; C -2.38 8.36 14.17; C -2.79 7.74 15.50; C -1.62 7.55 16.46", "C 3.95 2.94 15.78; C 5.15 2.54 14.95; C 5.84 3.54 14.16; C 6.64 4.71 14.23; C 7.25 5.22 15.53; C 6.45 5.04 16.81", "C 1.06 -0.50 15.82; C -0.13 -0.26 14.94; C -0.72 -1.32 14.15; C -1.40 -2.57 14.26; C -1.53 -3.22 15.63; C -1.84 -2.31 16.81", "C 1.69 9.77 16.43; C 2.32 9.55 15.07; C 2.83 10.58 14.22; C 3.41 11.89 14.25; C 3.74 12.60 15.56; C 2.55 13.28 16.21", "C 2.73 6.05 16.11; C 1.78 6.32 14.98; C 1.23 5.27 14.16; C 0.60 3.99 14.22; C 0.24 3.34 15.55; C -0.71 4.15 16.41"], "atoms_of_the_face_that_they_are_bonded_to": "W 2.33 3.83 12.67; W 2.16 6.58 12.74; W -0.58 8.18 12.67; W -0.77 10.97 12.74; W 4.98 2.18 12.73; W 4.84 4.94 12.67; W 4.66 7.66 12.69; W 1.88 9.27 12.76; W 7.74 0.53 12.67; W 7.54 3.28 12.66; W 7.36 6.00 12.64; W 4.46 10.39 12.77; W 10.20 1.68 12.66; W -3.10 7.06 12.63; W 7.12 8.74 12.62; W 0.06 0.04 12.70; W -0.20 2.74 12.68; W -0.42 5.45 12.67; W -3.31 9.84 12.63"}, "run_times": ["search for a layer's packing with the learned potential PET-MAD and D3(BJ), 7 runs (99 to 189 atoms): 176 to 895 s each on 32 vCPUs (AMD EPYC).", "r²SCAN+rVV10 relaxation, with the learned potential PET-MAD choosing the steps, 3 runs (84 to 144 atoms): 91 to 305 s each on 16 vCPUs (AMD EPYC).", "r²SCAN+rVV10 single point, with a search for lower electronic states, 11 runs (84 to 174 atoms): 818 to 1,105 s each on 16 vCPUs (AMD EPYC, Intel Xeon).", "anneals by molecular dynamics, and relaxations with a learned potential, and not DFT, 6 runs (99 to 174 atoms): 157 to 225 s each on one shared H100.", "r²SCAN+rVV10 start of a relaxation, with the learned potential PET-MAD choosing the steps, 30 runs (99 to 174 atoms): 139 to 602 s each on 16 vCPUs (AMD EPYC, Intel Xeon).", "r²SCAN+rVV10 relaxation of a molecule in the DFT code, with the learned potential PET-MAD choosing the steps, 2 runs (2 to 16 atoms): 13 to 45 s each on 8 vCPUs (AMD EPYC).", "r²SCAN+rVV10 single point of a molecule in the DFT code, with a search for lower electronic states, 2 runs (2 to 16 atoms): 14 to 49 s each on 8 vCPUs (AMD EPYC).", "search for a layer's weakest molecule with the learned potential PET-MAD and D3(BJ) (159 atoms): 31 s on 16 vCPUs (AMD EPYC).", "rev-vdW-DF2 single point, with a search for lower electronic states, 8 runs (84 to 174 atoms): 434 to 1,090 s each on 16 vCPUs (AMD EPYC, Intel Xeon).", "optB88-vdW single point, with a search for lower electronic states, 8 runs (84 to 174 atoms): 439 to 650 s each on 16 vCPUs (AMD EPYC, Intel Xeon).", "RPBE single point, with a search for lower electronic states, 8 runs (84 to 174 atoms): 409 to 644 s each on 16 vCPUs (AMD EPYC).", "rev-vdW-DF2 single point of a molecule in the DFT code, with a search for lower electronic states, 2 runs (2 to 16 atoms): 14 to 28 s each on 8 vCPUs (AMD EPYC).", "optB88-vdW single point of a molecule in the DFT code, with a search for lower electronic states, 2 runs (2 to 16 atoms): 14 to 27 s each on 8 vCPUs (AMD EPYC).", "RPBE single point of a molecule in the DFT code, with a search for lower electronic states, 2 runs (2 to 16 atoms): 7 to 15 s each on 8 vCPUs (AMD EPYC).", "r²SCAN+rVV10 single point, with a search for lower electronic states (159 atoms): 676 s on 32 vCPUs (AMD EPYC)."]}